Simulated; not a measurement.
{"formula": "Tl2SnCl6", "space_group": "Fm-3m", "property": "orbital make-up of the electronic states", "method": {"name": "r²SCAN+rVV10, with Löwdin's projections of the states", "program": "our DFT code", "known_error": "In our tests on 61 crystals, our DFT code and VASP agreed within 0.05 eV on a centre and 1 point on a share nine times in ten, but another choice of orbitals often changes a share by 10 to 60% of itself, and typically moves a centre by 0.1 eV, or by 0.3 for an early metal's d and 0.7 for a metal's p."}, "notes": ["Our DFT code projects the states on free atoms' orbitals, made orthogonal by Löwdin's method, and our own script averages over energy, so counts and shares are approximate.", "A shell's centre is the mean energy of the middle 80% of its filled states, over all its element's atoms, and its marks are the means around their 10% and 90% points. Its count includes its share of the bonds, so a formally empty shell has one too.", "Energies are from the valence-band top, and states are counted down to −17 eV. A shell may have gaps between its marks, so its centre is a mean and needn't be a level. Weight in a distant band can pull a mark far out, and the centre too.", "The shares of the highest filled and the lowest empty state are means over any states that are degenerate with them. Those within 0.3 eV can differ, since a flatter band nearby can outweigh that state.", "The rest of the states lies in shells that aren't named, such as most elements' outer s, or in no orbital, as between the atoms.", "These states are calculated without spin–orbit coupling, which would split Sn 5p and Tl 6p.", "The remaining notes are on the crystal's structure and ground state.", "Without spin–orbit coupling, the gap in r²SCAN+rVV10 of a halide of Tl or Pb is typically about 10% too narrow."], "values": {"filled_shells": {"Tl 6s": {"electrons_per_atom": 2.0, "centre_eV": -2.46, "lower_mark_eV": -3.8, "upper_mark_eV": -0.3}, "Tl 6p": {"electrons_per_atom": 0.7, "centre_eV": null, "lower_mark_eV": null, "upper_mark_eV": -0.8}, "Sn 5s": {"electrons_per_atom": 1.0, "centre_eV": -7.72, "lower_mark_eV": -14.7, "upper_mark_eV": -6.0}, "Sn 5p": {"electrons_per_atom": 1.8, "centre_eV": null, "lower_mark_eV": null, "upper_mark_eV": -2.9}, "Cl 3p": {"electrons_per_atom": 5.4, "centre_eV": -1.38, "lower_mark_eV": -3.6, "upper_mark_eV": -0.3}}, "shares_within_0.3_eV_of_the_valence_band_top_percent": {"Cl 3p": 87, "Tl 6s": 12}, "shares_within_0.3_eV_of_the_conduction_band_bottom_percent": {"Cl 3p": 45, "Sn 5s": 45, "the rest": 9}, "shares_of_the_highest_filled_state_percent": {"Cl 3p": 64, "Tl 6s": 36}, "shares_of_the_lowest_empty_state_percent": {"Sn 5s": 46, "Cl 3p": 44, "the rest": 10}}, "structure": {"cell": {"a": 9.87}, "sites": [["Tl", "8c", 0.25, 0.25, 0.25], ["Sn", "4a", 0, 0, 0], ["Cl", "24e", 0.247, 0, 0]], "relaxed_in": "r²SCAN+rVV10", "starting_structure": "a measured one from the Crystallography Open Database"}, "ground_state": {"method": "r²SCAN+rVV10", "program": "our DFT code", "energy_above_hull_meV_per_atom": 0, "magnetic_order": "none"}, "notes_on_the_results": {"notes": ["Part of Tl 6p lies far down, among the s bands, which pull its lower mark down to −14.3 eV, and can pull its centre too, which comes out at −4.33 eV, so neither is given as a value.", "Part of Sn 5p lies far down, among the s bands, which pull its lower mark down to −14.0 eV, and can pull its centre too, which comes out at −6.87 eV, so neither is given as a value."]}, "run_times": {"this_property": ["Our DFT code, r²SCAN+rVV10 single point with density of states (9 atoms, 5×5×5 k-mesh, 10×10×10 k-mesh for the density of states): 7 s on 16 vCPUs (AMD EPYC)."]}}